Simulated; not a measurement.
{"formula": "Y2SnSb", "space_group": "Cmcm", "property": "Bader charges", "method": {"name": "r²SCAN+rVV10, with Bader's analysis of the density", "program": "our DFT code", "known_error": "In our tests on over 100 crystals, our DFT code's and VASP's mean charges of an element differed by 0.01 e in the median, and by about 0.3 e at most, in perchlorates, where our DFT code's match a calculation with all the electrons."}, "notes": ["Sites are numbered by element in the order of the structure's list, and are given only where an element's atoms differ by 0.05 e or more.", "A Bader charge is not an oxidation state: in a salt it's usually smaller, and in an alloy it also counts how the atoms share the space.", "Our own script averages the atoms' charges, and gives any maximum of the density on a bond between two like atoms of a non-metal or metalloid to those atoms.", "Electrons between the atoms, as in an electride, count as an atom's unless the density has a maximum there.", "The values leave out spin–orbit coupling."], "structure": {"cell": {"a": 4.454, "b": 23.763, "c": 4.305}, "sites": [["Y", "4c", 0, 0.0625, 0.25], ["Y", "4c", 0, 0.3164, 0.25], ["Sn", "4c", 0, 0.4536, 0.25], ["Sb", "4c", 0, 0.1879, 0.25]], "relaxed_in": "r²SCAN+rVV10", "starting_structure": "a calculated one from the Alexandria database"}, "values": {"mean_charges_e": {"Y": 1.63, "Sn": -1.46, "Sb": -1.81}, "charges_of_unlike_sites_e": {"Y1": 1.55, "Y2": 1.71}, "mean_basin_volumes_Å3": {"Y": 17.4, "Sn": 36.7, "Sb": 42.4}}, "ground_state": {"method": "r²SCAN+rVV10", "program": "our DFT code", "energy_above_hull_meV_per_atom": 14, "magnetic_order": "none"}, "run_times": {"this_property": ["Our DFT code, r²SCAN+rVV10 single point with Bader charges (8 atoms, 480 k-points): 13 s on 16 vCPUs (AMD EPYC)."]}}